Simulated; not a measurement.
{"formula": "Sc3Rh", "space_group": "Pnma", "property": "orbital make-up of the electronic states", "method": {"name": "r²SCAN, with Löwdin's projections of the states", "program": "our DFT code", "known_error": "In our tests on 61 crystals, our DFT code and VASP agreed within 0.05 eV on a centre and 1 point on a share nine times in ten, but another choice of orbitals often changes a share by 10 to 60% of itself, and typically moves a centre by 0.1 eV, or by 0.3 for an early metal's d and 0.7 for a metal's p."}, "notes": ["Our DFT code projects the states on free atoms' orbitals, made orthogonal by Löwdin's method, and our own script averages over energy, so counts and shares are approximate.", "A shell's centre is the mean energy of the middle 80% of its filled states, over all its element's atoms, and its marks are the means around their 10% and 90% points. Its count includes its share of the bonds, so a formally empty shell has one too.", "Energies are from the Fermi level, and states are counted down to −12 eV, or −17 for Sc 3d. A shell may have gaps between its marks, so its centre is a mean and needn't be a level. Weight in a distant band can pull a mark far out, and the centre too.", "Densities of states are of both spins, and are converged to about 5%, except beside narrow peaks and in dips. Those at the Fermi level are averaged over about 0.1 eV, so beside a steep edge they take in its tail.", "The rest of the states lies in shells that aren't named, such as most elements' outer s, or in no orbital, as between the atoms. Most metals' empty p shells aren't projected on, so their neighbours' counts and shares take in part of that weight.", "The d shell of Sc is wide enough to take in part of the neighbours' states, so its weight in the filled states and at the Fermi level can be too high."], "values": {"filled_shells": {"Sc 3d": {"electrons_per_atom": 1.8, "centre_eV": -1.63, "lower_mark_eV": -3.4, "upper_mark_eV": -0.3}, "Rh 4d": {"electrons_per_atom": 8.4, "centre_eV": -3.05, "lower_mark_eV": -3.6, "upper_mark_eV": -2.3}}, "states_at_the_fermi_level_per_eV_per_atom": 0.81, "mean_states_per_eV_per_atom_in_ranges_from_the_fermi_level": {"−1.5 to 0 eV": 0.66, "−0.3 to 0 eV": 0.76, "0 to 0.3 eV": 1.12, "0 to 1.5 eV": 1.46}, "shares_at_the_fermi_level_percent": {"Sc 3d": 76, "Rh 4d": 6, "the rest": 18}, "states_at_the_fermi_level_per_eV_per_atom_of_its_element": {"Sc 3d": 0.82, "Rh 4d": 0.2}}, "structure": {"cell": {"a": 6.642, "b": 8.48, "c": 6.061}, "sites": [["Sc", "4c", 0.0333, 0.25, 0.1043], ["Sc", "8d", 0.1806, 0.0563, 0.6817], ["Rh", "4c", 0.4024, 0.25, 0.9732]], "relaxed_in": "r²SCAN", "starting_structure": "a calculated one, made by putting other elements into a structure from the Materials Project or the Crystallography Open Database and relaxing it with the learned potential PET-OMat"}, "ground_state": {"method": "r²SCAN", "program": "our DFT code", "energy_above_hull_meV_per_atom": 9, "magnetic_order": "none"}, "notes_on_the_results": {"notes": ["Within 1.5 eV of the Fermi level the density of states, per eV and atom and averaged over about 0.1 eV, is highest (2.26) at +1.35 eV. Within 1.5 eV of the Fermi level it is lowest (0.38) at −1.05 eV."]}, "run_times": {"this_property": ["Our DFT code, r²SCAN single point with density of states (16 atoms, 180 k-points, 880-point k-mesh for the density of states): 56 s on 16 vCPUs (AMD EPYC)."]}}